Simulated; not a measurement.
{"formula": "KHoMo2O8", "space_group": "Pbcn", "property": "orbital make-up of the electronic states", "method": {"name": "r²SCAN, with Löwdin's projections of the states", "program": "our DFT code", "known_error": "In our tests on 61 crystals, our DFT code and VASP agreed within 0.05 eV on a centre and 1 point on a share nine times in ten, but another choice of orbitals often changes a share by 10 to 60% of itself, and typically moves a centre by 0.1 eV, or by 0.3 for an early metal's d and 0.7 for a metal's p."}, "notes": ["Our DFT code projects the states on free atoms' orbitals, made orthogonal by Löwdin's method, and our own script averages over energy, so counts and shares are approximate.", "A shell's centre is the mean energy of the middle 80% of its filled states, over all its element's atoms, and its marks are the means around their 10% and 90% points. Its count includes its share of the bonds, so a formally empty shell has one too.", "What a shell has below the lowest energy that is counted, as in the 2s bands of N, O and F, is left out, so its count can be short.", "Energies are from the valence-band top, and states are counted down to −12 eV, or −17 for K 3p. A shell may have gaps between its marks, so its centre is a mean and needn't be a level. Weight in a distant band can pull a mark far out, and the centre too.", "The shares of the highest filled and the lowest empty state are means over any states that are degenerate with them. Those within 0.3 eV can differ, since a flatter band nearby can outweigh that state.", "The rest of the states lies in shells that aren't named, such as most elements' outer s, or in no orbital, as between the atoms. Most metals' empty p shells aren't projected on, so their neighbours' counts and shares take in part of that weight.", "The d shell of Ho is wide enough to take in part of the neighbours' states, so its weight in the filled states can be too high.", "The remaining notes are on the crystal's structure and ground state.", "Ho is calculated as trivalent, with its 4f electrons held in the core, so their moment and levels are left out. Its PAW file is pslibrary's, regenerated with an added f projector that was set by agreement with VASP.", "The gap in r²SCAN is usually too narrow, but the 4f levels that are left out, above all Pr's and Tb's, can really lie inside a wide gap, and make the real one narrower still."], "structure": {"cell": {"a": 5.051, "b": 18.517, "c": 7.89}, "sites": [["K", "4c", 0, 0.2258, 0.25], ["Ho", "4c", 0, 0.996, 0.25], ["Mo", "8d", 0.0206, 0.3997, 0.5102], ["O", "8d", 0.1065, 0.3134, 0.9839], ["O", "8d", 0.233, 0.403, 0.3325], ["O", "8d", 0.2414, 0.4073, 0.6863], ["O", "8d", 0.2486, 0.0342, 0.503]], "relaxed_in": "r²SCAN", "starting_structure": "a measured one from the Crystallography Open Database"}, "values": {"filled_shells": {"K 3p": {"electrons_per_atom": 6.0, "centre_eV": -10.84, "lower_mark_eV": -10.9, "upper_mark_eV": -10.8}, "Ho 5d": {"electrons_per_atom": 1.1, "centre_eV": -2.98, "lower_mark_eV": -4.5, "upper_mark_eV": -1.0}, "Mo 4d": {"electrons_per_atom": 3.4, "centre_eV": -3.79, "lower_mark_eV": -4.6, "upper_mark_eV": -2.6}, "O 2p": {"electrons_per_atom": 4.8, "centre_eV": -2.05, "lower_mark_eV": -4.2, "upper_mark_eV": -0.5}}, "shares_within_0.3_eV_of_the_valence_band_top_percent": {"O 2p": 97, "Ho 5d": 1, "Mo 4d": 1, "the rest": 2}, "shares_within_0.3_eV_of_the_conduction_band_bottom_percent": {"Mo 4d": 58, "O 2p": 32, "Ho 5d": 5, "the rest": 6}, "shares_of_the_highest_filled_state_percent": {"O 2p": 98, "the rest": 1}, "shares_of_the_lowest_empty_state_percent": {"Mo 4d": 58, "O 2p": 26, "Ho 5d": 12, "the rest": 4}}, "ground_state": {"method": "r²SCAN", "program": "our DFT code", "energy_above_hull_meV_per_atom": 0, "magnetic_order_without_4f_moments": "none"}, "notes_on_the_results": {"notes": ["The highest energy at which K 3p holds most of the states is −10.76 eV, and the next band begins 5.65 eV above that."]}, "run_times": {"this_property": ["Our DFT code, r²SCAN single point with density of states (48 atoms, 60 k-points, 231-point k-mesh for the density of states): 2.5 min on 16 vCPUs (AMD EPYC)."]}}